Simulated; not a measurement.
{"formula": "LaPd3", "space_group": "Pm-3m", "property": "orbital make-up of the electronic states", "method": {"name": "r²SCAN, with Löwdin's projections of the states", "program": "our DFT code", "known_error": "In our tests on 61 crystals, our DFT code and VASP agreed within 0.05 eV on a centre and 1 point on a share nine times in ten, but another choice of orbitals often changes a share by 10 to 60% of itself, and typically moves a centre by 0.1 eV, or by 0.3 for an early metal's d and 0.7 for a metal's p."}, "notes": ["Our DFT code projects the states on free atoms' orbitals, made orthogonal by Löwdin's method, and our own script averages over energy, so counts and shares are approximate.", "A shell's centre is the mean energy of the middle 80% of its filled states, over all its element's atoms, and its marks are the means around their 10% and 90% points. Its count includes its share of the bonds, so a formally empty shell has one too.", "Energies are from the Fermi level, and states are counted down to −12 eV, or −17 for La 5d. A shell may have gaps between its marks, so its centre is a mean and needn't be a level. Weight in a distant band can pull a mark far out, and the centre too.", "Densities of states are of both spins, and are converged to about 5%, except beside narrow peaks and in dips. Those at the Fermi level are averaged over about 0.1 eV, so beside a steep edge they take in its tail.", "The d shell of La is wide enough to take in part of the neighbours' states, so its weight in the filled states and at the Fermi level can be too high.", "The f shell of La is empty in the free atom, so its count is mixed in from other states, and its weight in the filled states and at the Fermi level depends much on the projection."], "caution": "Some of these results are doubtful; see the notes after them.", "values": {"filled_shells": {"La 5d": {"electrons_per_atom": 2.2, "centre_eV": -2.99, "lower_mark_eV": -4.4, "upper_mark_eV": -0.7}, "La 4f": {"electrons_per_atom": 0.3, "centre_eV": -2.47, "lower_mark_eV": -3.9, "upper_mark_eV": -1.0}, "Pd 4d": {"electrons_per_atom": 9.3, "centre_eV": -2.71, "lower_mark_eV": -4.1, "upper_mark_eV": -1.3}}, "states_at_the_fermi_level_per_eV_per_atom": 0.23, "mean_states_per_eV_per_atom_in_ranges_from_the_fermi_level": {"−1.5 to 0 eV": 0.7, "−0.3 to 0 eV": 0.26, "0 to 0.3 eV": 0.22, "0 to 1.5 eV": 0.14}, "shares_at_the_fermi_level_percent": {"La 5d": 34, "Pd 4d": 16, "La 4f": 3, "the rest": 47}, "states_at_the_fermi_level_per_eV_per_atom_of_its_element": {"La 5d": 0.31, "La 4f": 0.027, "Pd 4d": 0.049}}, "structure": {"cell": {"a": 4.201}, "sites": [["La", "1a", 0, 0, 0], ["Pd", "3c", 0, 0.5, 0.5]], "relaxed_in": "r²SCAN", "starting_structure": "a measured one from the Crystallography Open Database"}, "ground_state": {"method": "r²SCAN", "program": "our DFT code", "energy_above_hull_meV_per_atom": 0, "magnetic_order": "none"}, "notes_on_the_results": {"notes": ["Within 1.5 eV of the Fermi level the density of states, per eV and atom and averaged over about 0.1 eV, is highest (1.38) at the lower end of that range. Within 1.5 eV of the Fermi level it is lowest (0.066) at the upper end of that range.", "The rest of the states lies in shells that aren't named, such as most elements' outer s, or in no orbital, as between the atoms. At the Fermi level it is so large that the named shells are a poor description. Most metals' empty p shells aren't projected on, so their neighbours' counts and shares take in part of that weight.", "The remaining notes are on the crystal's structure and ground state.", "Learned potentials relaxed some other structures of this formula and put them higher, and DFT didn't calculate them, so one may still be lower."]}, "run_times": {"this_property": ["Our DFT code, r²SCAN single point with density of states (4 atoms, 9×9×9 k-mesh, 16×16×16 k-mesh for the density of states): 6 s on 4 vCPUs (AMD EPYC)."]}}